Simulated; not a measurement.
{"formula": "Cs2KNiBr6", "space_group": "P-3m1", "property": "plasma frequency and Fermi velocity", "method": {"name": "r²SCAN+U+rVV10 (U = 2.4 eV on Ni)", "program": "The DFT code and BoltzTraP2 26.3.1", "known_error": "In our tests on 28 metals, its plasma frequencies missed the measured ones by 13% in the median and were mostly too high, most of all in the magnets Fe and FeSn, at 1.7 and 2.6 times the measured."}, "notes": ["BoltzTraP2 interpolated the bands from 181 irreducible k-points. The sums over the Fermi surface are at 300 K, without spin–orbit coupling. The plasma frequency is Drude's, unscreened. All electrons are taken to have one mean free path λ, which isn't calculated. Correlations that make electrons heavier are left out.", "These figures depend on the U, and this method can leave a real Mott insulator metallic.", "These are the figures of the magnetic order that is given, and can change much with that order.", "The remaining notes are on the crystal's structure and ground state.", "r²SCAN+U+rVV10 can choose the wrong magnetic order, or give one to a crystal that really has none."], "caution": "Some of these results are doubtful; see the notes after them.", "structure": {"cell": {"a": 7.401, "c": 7.704}, "sites": [["Cs", "2d", "1/3", "2/3", 0.3118], ["K", "1a", 0, 0, 0], ["Ni", "1b", 0, 0, 0.5], ["Br", "6i", 0.1622, 0.8378, 0.6896]], "relaxed_in": "r²SCAN+U+rVV10 (U = 2.4 eV on Ni)", "starting_structure": "a calculated one from the Alexandria database"}, "values": {"plasma_frequency_eV": 1.01, "rms_fermi_velocity_1e5_m_per_s": 2.61, "resistivity_times_mean_free_path_1e-16_ohm_m2": 128, "lowest_plasma_frequency_eV": 0.05, "highest_plasma_frequency_eV": 1.24, "resistivity_times_mean_free_path_along_best_axis_1e-16_ohm_m2": 85.1, "resistivity_times_mean_free_path_along_worst_axis_1e-16_ohm_m2": null, "spin_polarisation_of_current_percent": 100}, "ground_state": {"method": "r²SCAN+U+rVV10", "program": "dft", "energy_above_hull_meV_per_atom": 107, "magnetic_order": "ferromagnetic", "kind_of_order_is_decided_in_this_method": false}, "notes_on_the_results": {"notes": ["The plasma frequency is 1.24 eV in the ab plane and 0.05 along c, with a root mean square of 1.01.", "The resistivity times λ is 85.1 × 10⁻¹⁶ Ω m² in the ab plane and 50000 along c, with a harmonic mean of 128. A product of over 999 isn't given as a value, since it is only rough, and the k-mesh's noise can make it far too low.", "The mean plasma frequency is 1.01 eV for the majority spin and 0.00 eV for the minority spin, which add in squares. In these sums the two spins have 0.21 and 0.00 states per eV and atom. With one relaxation time, the current's spin polarisation is 100%, in favour of the majority spin.", "A plasma frequency under 0.2 eV may be mostly the k-mesh's noise.", "In this method it has few carriers, whose number rests on a slight overlap of the bands, so these figures are only rough.", "The remaining notes are on the crystal's structure and ground state.", "The magnetic order is undecided, since the lowest states are too close to rank with confidence.", "The crystal comes out as a metal with its U, which suits insulators: a U favours moments, and an order of charges or orbitals that would open a gap can be missed."]}, "run_times": {"this_property": ["r²SCAN+U+rVV10 single point with band energies, 5 runs (10 atoms, 384 k-points, spin-polarised): from 14 s (bands at 181 k-points) to 2.2 min (bands at 320 k-points) on 16 vCPUs, summing to 4.0 min.", "BoltzTraP2, band interpolation and Boltzmann transport, 3 runs (10 atoms, 12 bands): from 4 s (38 irreducible k-points) to 4 s (181 irreducible k-points) on 4 vCPUs (Intel Xeon), summing to 12 s.", "Together these used 65 vCPU-minutes."]}}